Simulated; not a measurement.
{"formula": "Gd4NS3Cl3", "space_group": "P6_3mc", "property": "relaxed structure and formation energy", "method": {"name": "r²SCAN", "program": "dft", "known_error": "On compounds other than oxides and halides in our tests, it missed measured formation enthalpies by 0.06 eV per atom and volumes by 1.6% on average. Its competing phases and elements may have used any of our builds. Put on one zero, their energies agreed within 0.13 meV per atom in nine of ten, but about one magnetic run in fifty ended in another state."}, "notes": ["A learned potential took the relaxation's first steps, and DFT finished it. No distortion of lower symmetry was looked for, except any that an order of spins or orbitals brings, so the crystal may be unstable against one.", "The hull is built from a list of measured and predicted phases of these elements, in the same method. Most of those were relaxed by a learned potential and then loosely by DFT, which in a few left the potential's cell as it was.", "A label such as Gd1 counts that element's sites, in the structure's order.", "Our list of phases has no other structure of this formula, so none was compared.", "The gap in r²SCAN is typically 20 to 30% too narrow, by our tests.", "r²SCAN can choose the wrong magnetic order, or give one to a crystal that really has none."], "caution": "Some of these results are doubtful; see the notes after them.", "values": {"formation_energy_eV_per_atom": -2.395, "energy_above_hull_meV_per_atom": 0, "cohesive_energy_eV_per_atom": 5.45, "band_gap_eV": 3.1, "gap_is_direct": true, "least_direct_gap_eV": 3.1, "density_g_per_cm3": 5.8, "volume_Å3_per_atom": 22.0, "magnetic_order": "antiferromagnetic", "kind_of_order_is_decided_in_this_method": false, "net_moment_μB_per_formula_unit": 0.0, "dimensions_of_bonding": 3, "is_polar": true, "nearest_neighbours_Å": {"Gd–N": 2.21, "Gd–S": 2.72, "Gd–Cl": 2.84}, "neighbours": {"Gd1": "1 N at 2.29 Å, 3 S at 2.72 Å and 3 Cl at 3.27 Å [3 more S at 3.56 Å]", "Gd2": "1 N at 2.21 Å, 4 S (2 at 2.81 and 2 at 3.14 Å) and 3 Cl (1 at 2.84 and 2 at 2.92 Å)", "N": "4 Gd (3 at 2.21 and 1 at 2.29 Å)", "S": "5 Gd (1 at 2.72, 2 at 2.81 and 2 at 3.14 Å)", "Cl": "4 Gd (1 at 2.84, 2 at 2.92 and 1 at 3.27 Å)"}, "shortest_distances_of_other_pairs_Å": {"Gd–Gd": 3.57}, "lowest_mixture_of_other_formulas": [{"formula": "Gd2NCl3", "space_group": "Pbcn", "share_of_atoms": 0.545, "formation_energy_eV_per_atom": -2.424, "structure_is_from": "the Materials Project"}, {"formula": "Gd2S3", "space_group": "Pnma", "share_of_atoms": 0.455, "formation_energy_eV_per_atom": -2.356, "structure_is_from": "the Materials Project"}], "energy_above_that_mixture_meV_per_atom": -2}, "structure": {"cell": {"a": 9.133, "c": 6.701}, "sites": [["Gd", "2b", "1/3", "2/3", 0], ["Gd", "6c", 0.2029, 0.7971, 0.4617], ["N", "2b", "1/3", "2/3", 0.3421], ["S", "6c", 0.4667, 0.5333, 0.7435], ["Cl", "6c", 0.1293, 0.8707, 0.0755]], "relaxed_in": "r²SCAN", "before_relaxation": {"source": "a guess, made by putting other elements into another crystal's structure, and relaxing or resizing it with learned potentials", "space_group": "P6_3mc", "cell": {"a": 9.141, "c": 6.696}, "sites": [["Gd", "2b", "1/3", "2/3", 0], ["Gd", "6c", 0.203, 0.797, 0.4629], ["N", "2b", "1/3", "2/3", 0.3421], ["S", "6c", 0.4666, 0.5334, 0.7436], ["Cl", "6c", 0.1285, 0.8715, 0.0782]]}}, "notes_on_the_results": {"notes": ["Through its 1 N, 3 S and 3 Cl, Gd1 shares edges with 12 Gd. Through its 1 N, 4 S and 3 Cl, Gd2 shares faces with 2 Gd, edges with 8 Gd, and corners with 6 Gd.", "The formation energy is relative to ferromagnetic hcp Gd, N₂ molecules, orthorhombic S₈ and Cl₂ molecules.", "The relaxed crystal is itself among the listed phases, one built by analogy with a form of Nd₄NS₃Cl₃.", "The magnetic order is undecided, since the lowest states are too close to rank with confidence.", "The gap depends on the order: in r²SCAN and on the same k-points, another state, with a net moment of 7.0 μB per formula unit, has a gap that is 0.05 eV narrower.", "The band gap is direct, at a point near k = (0.13, 0, 0). The conduction bands are as low at a point near k = (0.23, 0.23, 0.5), to within 0.01 eV. Here k is in the reciprocal axes of the conventional cell."]}, "run_times": {"relaxation_and_ground_state": ["The learned potential PET-OMat, first guess at the structure, which DFT may not use (22 atoms): 17 s on 4 vCPUs (AMD EPYC).", "r²SCAN single point, 12 runs (22 atoms, spin-polarised): from 71 s (3×3×3 k-mesh, light settings) to 2.8 min (36 k-points) on 4 vCPUs (Intel Xeon), summing to 19 min.", "r²SCAN single point, 24 runs (spin-polarised): from 13 s (44 atoms, 18 k-points, light settings) to 96 s (22 atoms, 96 k-points) on 16 vCPUs, summing to 13 min.", "r²SCAN relaxation (22 atoms, 36 k-points, spin-polarised, 7 steps): 53 s on 16 vCPUs (Intel Xeon).", "r²SCAN single point with band energies, 2 runs (22 atoms, 96 k-points, spin-polarised): 1.8 min (bands at 61 k-points) and 3.7 min (bands at 87 k-points) on 16 vCPUs (Intel Xeon).", "Together these used 6.6 vCPU-hours."]}}